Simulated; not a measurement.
{"series": "Core levels after adsorption of ZrCl4 on the bare (100) faces of group IV", "what_changes": "the crystal", "about": "These values are gathered from the members' own records, and the series may have further members that aren't given here. A pair of members is compared in the methods that have both. The methods disagree on it if two put it in opposite orders, each by more than any stated margin, and it's otherwise too close to tell if one is within that margin. Signs are counted likewise. A percentage is null where the mean size is within the margin. Agreement between methods doesn't show that they're right.", "quantities": [{"quantity": "Zr 3d5/2 binding energy from the clean face's vacuum level, in eV", "methods_and_checks": ["Plane-wave PAW DFT in VASP 6.6.1, as the difference of total energies with and without a core hole, corrected on a surface for the hole's periodic images. Each functional takes the same structure, which r²SCAN+rVV10 in our DFT code relaxed, mostly from a learned potential's proposal. Each element's binding energies are tied to one measured line, so the functionals' agreement on their size shows little, and it's their changes between members that test them. The runs have a frozen core, and on our test molecules r²SCAN's 2p shifts of Al, Si, P and S were on average 6 to 7% larger than all-electron PySCF's, by up to 0.6 eV, and some metals' were off by as large a share or more. A small shift whose initial- and final-state parts nearly cancel can be off by a larger one. A member with unlike atoms of an element gives the sort that its note names. Unless the quantity names an element, that atom can be of another element from one member to the next, as the one that binds comes first. Outside metals each face has its own zero, its vacuum level, so a change of binding energy between faces includes that of their potentials, and spectra wouldn't show it as it stands. Members can differ in their site and coverage, and their own records have the known errors."], "members": [{"member": "bare Si(100), with buckled dimers (p(2×2))", "note": "3d5/2 of Zr in ZrCl4, bonded to 4 Cl, and to 2 Si of the surface; its own record has a doubt; its sort is unchecked against measurements. Its energy was slow to settle, probably as electrons drifted into a level that the hole pulls down, so every functional's value may include some or all of that transfer.", "r²SCAN": 185.88, "HSE06": 185.76, "PBEsol": 185.56}, {"member": "bare Si₀.₅Ge₀.₅(100), with buckled dimers (p(2×2))", "note": "3d5/2 of Zr in ZrCl4, bonded to 4 Cl, and to 2 Ge of the surface; its own record has a doubt; its sort is unchecked against measurements. Its energy was slow to settle, probably as electrons drifted into a level that the hole pulls down, so every functional's value may include some or all of that transfer.", "r²SCAN": 186.62, "HSE06": 186.61, "PBEsol": 186.17}, {"member": "bare Ge(100), with buckled dimers (p(2×2))", "note": "3d5/2 of Zr in ZrCl4, bonded to 4 Cl, and to Ge of the surface; its own record has a doubt; its sort is unchecked against measurements. Its energy was slow to settle, probably as electrons drifted into a level that the hole pulls down, so every functional's value may include some or all of that transfer.", "r²SCAN": 186.22, "HSE06": 186.14, "PBEsol": 185.85}], "agreement": {"margin": 0.1, "all methods": {"on_each_member's_sign": {"agree": 3, "disagree": 0}, "on_each_pair's_order": {"agree": 3, "disagree": 0}}, "HSE06 against r²SCAN": {"on_each_member's_sign": {"agree": 3, "disagree": 0}, "on_each_pair's_order": {"agree": 3, "disagree": 0}, "mean_difference": -0.07, "mean_absolute_difference_as_percent_of_the_mean_size": 0.0, "mean_absolute_difference_in_changes_between_members_as_percent_of_their_mean_size": 14.9}, "PBEsol against r²SCAN": {"on_each_member's_sign": {"agree": 3, "disagree": 0}, "on_each_pair's_order": {"agree": 3, "disagree": 0}, "mean_difference": -0.38, "mean_absolute_difference_as_percent_of_the_mean_size": 0.2, "mean_absolute_difference_in_changes_between_members_as_percent_of_their_mean_size": 17.6}}}, {"quantity": "shift from free ZrCl4's Zr bonded to 4 Cl, in eV", "methods_and_checks": ["Plane-wave PAW DFT in VASP 6.6.1, as the difference of total energies with and without a core hole, corrected on a surface for the hole's periodic images. Each functional takes the same structure, which r²SCAN+rVV10 in our DFT code relaxed, mostly from a learned potential's proposal. Each element's binding energies are tied to one measured line, so the functionals' agreement on their size shows little, and it's their changes between members that test them. The runs have a frozen core, and on our test molecules r²SCAN's 2p shifts of Al, Si, P and S were on average 6 to 7% larger than all-electron PySCF's, by up to 0.6 eV, and some metals' were off by as large a share or more. A small shift whose initial- and final-state parts nearly cancel can be off by a larger one. A member with unlike atoms of an element gives the sort that its note names. Unless the quantity names an element, that atom can be of another element from one member to the next, as the one that binds comes first. Outside metals each face has its own zero, its vacuum level, so a change of binding energy between faces includes that of their potentials, and spectra wouldn't show it as it stands. Members can differ in their site and coverage, and their own records have the known errors."], "members": [{"member": "bare Si(100), with buckled dimers (p(2×2))", "note": "3d5/2 of Zr in ZrCl4, bonded to 4 Cl, and to 2 Si of the surface; counted from free ZrCl4's Zr bonded to 4 Cl; its own record has a doubt; its sort is unchecked against measurements. Its energy was slow to settle, probably as electrons drifted into a level that the hole pulls down, so every functional's value may include some or all of that transfer.", "r²SCAN": -3.47, "HSE06": -3.59, "PBEsol": -3.4}, {"member": "bare Si₀.₅Ge₀.₅(100), with buckled dimers (p(2×2))", "note": "3d5/2 of Zr in ZrCl4, bonded to 4 Cl, and to 2 Ge of the surface; counted from free ZrCl4's Zr bonded to 4 Cl; its own record has a doubt; its sort is unchecked against measurements. Its energy was slow to settle, probably as electrons drifted into a level that the hole pulls down, so every functional's value may include some or all of that transfer.", "r²SCAN": -2.73, "HSE06": -2.74, "PBEsol": -2.79}, {"member": "bare Ge(100), with buckled dimers (p(2×2))", "note": "3d5/2 of Zr in ZrCl4, bonded to 4 Cl, and to Ge of the surface; counted from free ZrCl4's Zr bonded to 4 Cl; its own record has a doubt; its sort is unchecked against measurements. Its energy was slow to settle, probably as electrons drifted into a level that the hole pulls down, so every functional's value may include some or all of that transfer.", "r²SCAN": -3.13, "HSE06": -3.21, "PBEsol": -3.11}], "agreement": {"margin": 0.1, "all methods": {"on_each_member's_sign": {"agree": 3, "disagree": 0}, "on_each_pair's_order": {"agree": 3, "disagree": 0}}, "HSE06 against r²SCAN": {"on_each_member's_sign": {"agree": 3, "disagree": 0}, "on_each_pair's_order": {"agree": 3, "disagree": 0}, "mean_difference": -0.07, "mean_absolute_difference_as_percent_of_the_mean_size": 2.3, "mean_absolute_difference_in_changes_between_members_as_percent_of_their_mean_size": 14.9}, "PBEsol against r²SCAN": {"on_each_member's_sign": {"agree": 3, "disagree": 0}, "on_each_pair's_order": {"agree": 3, "disagree": 0}, "mean_difference": 0.01, "mean_absolute_difference_as_percent_of_the_mean_size": 1.6, "mean_absolute_difference_in_changes_between_members_as_percent_of_their_mean_size": 17.6}}}, {"quantity": "Cl 2p3/2 binding energy from the clean face's vacuum level, in eV", "methods_and_checks": ["Plane-wave PAW DFT in VASP 6.6.1, as the difference of total energies with and without a core hole, corrected on a surface for the hole's periodic images. Each functional takes the same structure, which r²SCAN+rVV10 in our DFT code relaxed, mostly from a learned potential's proposal. Each element's binding energies are tied to one measured line, so the functionals' agreement on their size shows little, and it's their changes between members that test them. The runs have a frozen core, and on our test molecules r²SCAN's 2p shifts of Al, Si, P and S were on average 6 to 7% larger than all-electron PySCF's, by up to 0.6 eV, and some metals' were off by as large a share or more. A small shift whose initial- and final-state parts nearly cancel can be off by a larger one. A member with unlike atoms of an element gives the sort that its note names. Unless the quantity names an element, that atom can be of another element from one member to the next, as the one that binds comes first. Outside metals each face has its own zero, its vacuum level, so a change of binding energy between faces includes that of their potentials, and spectra wouldn't show it as it stands. Members can differ in their site and coverage, and their own records have the known errors."], "members": [{"member": "bare Si(100), with buckled dimers (p(2×2))", "note": "2p3/2 of Cl in ZrCl4, bonded to Zr, and to Si of the surface; its own record has a doubt; its sort is unchecked against measurements", "r²SCAN": 204.78, "HSE06": 204.77, "PBEsol": 204.67}, {"member": "bare Si₀.₅Ge₀.₅(100), with buckled dimers (p(2×2))", "note": "2p3/2 of Cl in ZrCl4, bonded to Zr, and to Si of the surface; its sort is unchecked against measurements", "r²SCAN": 204.64, "HSE06": 204.6, "PBEsol": 204.52}, {"member": "bare Ge(100), with buckled dimers (p(2×2))", "note": "2p3/2 of Cl in ZrCl4, bonded to Zr, and to Ge of the surface; its sort is unchecked against measurements", "r²SCAN": 204.01, "HSE06": 203.99, "PBEsol": 203.95}], "agreement": {"margin": 0.1, "all methods": {"on_each_member's_sign": {"agree": 3, "disagree": 0}, "on_each_pair's_order": {"agree": 3, "disagree": 0}}, "HSE06 against r²SCAN": {"on_each_member's_sign": {"agree": 3, "disagree": 0}, "on_each_pair's_order": {"agree": 3, "disagree": 0}, "mean_difference": -0.0233, "mean_absolute_difference_as_percent_of_the_mean_size": 0.0, "mean_absolute_difference_in_changes_between_members_as_percent_of_their_mean_size": 3.9}, "PBEsol against r²SCAN": {"on_each_member's_sign": {"agree": 3, "disagree": 0}, "on_each_pair's_order": {"agree": 3, "disagree": 0}, "mean_difference": -0.0967, "mean_absolute_difference_as_percent_of_the_mean_size": 0.0, "mean_absolute_difference_in_changes_between_members_as_percent_of_their_mean_size": 7.8}}}, {"quantity": "shift from free ZrCl4's Cl bonded to Zr, in eV", "methods_and_checks": ["Plane-wave PAW DFT in VASP 6.6.1, as the difference of total energies with and without a core hole, corrected on a surface for the hole's periodic images. Each functional takes the same structure, which r²SCAN+rVV10 in our DFT code relaxed, mostly from a learned potential's proposal. Each element's binding energies are tied to one measured line, so the functionals' agreement on their size shows little, and it's their changes between members that test them. The runs have a frozen core, and on our test molecules r²SCAN's 2p shifts of Al, Si, P and S were on average 6 to 7% larger than all-electron PySCF's, by up to 0.6 eV, and some metals' were off by as large a share or more. A small shift whose initial- and final-state parts nearly cancel can be off by a larger one. A member with unlike atoms of an element gives the sort that its note names. Unless the quantity names an element, that atom can be of another element from one member to the next, as the one that binds comes first. Outside metals each face has its own zero, its vacuum level, so a change of binding energy between faces includes that of their potentials, and spectra wouldn't show it as it stands. Members can differ in their site and coverage, and their own records have the known errors."], "members": [{"member": "bare Si(100), with buckled dimers (p(2×2))", "note": "2p3/2 of Cl in ZrCl4, bonded to Zr, and to Si of the surface; counted from free ZrCl4's Cl bonded to Zr; its own record has a doubt; its sort is unchecked against measurements", "r²SCAN": -1.21, "HSE06": -1.26, "PBEsol": -1.34}, {"member": "bare Si₀.₅Ge₀.₅(100), with buckled dimers (p(2×2))", "note": "2p3/2 of Cl in ZrCl4, bonded to Zr, and to Si of the surface; counted from free ZrCl4's Cl bonded to Zr; its sort is unchecked against measurements", "r²SCAN": -1.36, "HSE06": -1.43, "PBEsol": -1.49}, {"member": "bare Ge(100), with buckled dimers (p(2×2))", "note": "2p3/2 of Cl in ZrCl4, bonded to Zr, and to Ge of the surface; counted from free ZrCl4's Cl bonded to Zr; its sort is unchecked against measurements", "r²SCAN": -1.99, "HSE06": -2.03, "PBEsol": -2.06}], "agreement": {"margin": 0.1, "all methods": {"on_each_member's_sign": {"agree": 3, "disagree": 0}, "on_each_pair's_order": {"agree": 3, "disagree": 0}}, "HSE06 against r²SCAN": {"on_each_member's_sign": {"agree": 3, "disagree": 0}, "on_each_pair's_order": {"agree": 3, "disagree": 0}, "mean_difference": -0.0533, "mean_absolute_difference_as_percent_of_the_mean_size": 3.5, "mean_absolute_difference_in_changes_between_members_as_percent_of_their_mean_size": 3.8}, "PBEsol against r²SCAN": {"on_each_member's_sign": {"agree": 3, "disagree": 0}, "on_each_pair's_order": {"agree": 3, "disagree": 0}, "mean_difference": -0.11, "mean_absolute_difference_as_percent_of_the_mean_size": 7.2, "mean_absolute_difference_in_changes_between_members_as_percent_of_their_mean_size": 7.7}}}, {"quantity": "shift from the substrate's own line, of a surface atom that the species has changed, in eV", "methods_and_checks": ["Plane-wave PAW DFT in VASP 6.6.1, as the difference of total energies with and without a core hole, corrected on a surface for the hole's periodic images. Each functional takes the same structure, which r²SCAN+rVV10 in our DFT code relaxed, mostly from a learned potential's proposal. Each element's binding energies are tied to one measured line, so the functionals' agreement on their size shows little, and it's their changes between members that test them. The runs have a frozen core, and on our test molecules r²SCAN's 2p shifts of Al, Si, P and S were on average 6 to 7% larger than all-electron PySCF's, by up to 0.6 eV, and some metals' were off by as large a share or more. A small shift whose initial- and final-state parts nearly cancel can be off by a larger one. A member with unlike atoms of an element gives the sort that its note names. Unless the quantity names an element, that atom can be of another element from one member to the next, as the one that binds comes first. Outside metals each face has its own zero, its vacuum level, so a change of binding energy between faces includes that of their potentials, and spectra wouldn't show it as it stands. Members can differ in their site and coverage, and their own records have the known errors."], "members": [{"member": "bare Si(100), with buckled dimers (p(2×2))", "note": "2p3/2 of surface Si bonded to 3 Si, and to Cl of the species; its own record has a doubt; its sort is unchecked against measurements", "r²SCAN": 1.02, "HSE06": 1.08, "PBEsol": 0.9}, {"member": "bare Si₀.₅Ge₀.₅(100), with buckled dimers (p(2×2))", "note": "2p3/2 of surface Si bonded to Si and 2 Ge, and to Cl of the species; its sort is unchecked against measurements", "r²SCAN": 0.67, "HSE06": 0.73, "PBEsol": 0.6}, {"member": "bare Ge(100), with buckled dimers (p(2×2))", "note": "3d5/2 of surface Ge bonded to 3 Ge, and to Cl of the species; its sort is unchecked against measurements", "r²SCAN": 0.46, "HSE06": 0.53, "PBEsol": 0.4}], "agreement": {"margin": 0.1, "all methods": {"on_each_member's_sign": {"agree": 3, "disagree": 0}, "on_each_pair's_order": {"agree": 3, "disagree": 0}}, "HSE06 against r²SCAN": {"on_each_member's_sign": {"agree": 3, "disagree": 0}, "on_each_pair's_order": {"agree": 3, "disagree": 0}, "mean_difference": 0.0633, "mean_absolute_difference_as_percent_of_the_mean_size": 8.8, "mean_absolute_difference_in_changes_between_members_as_percent_of_their_mean_size": 1.8}, "PBEsol against r²SCAN": {"on_each_member's_sign": {"agree": 3, "disagree": 0}, "on_each_pair's_order": {"agree": 3, "disagree": 0}, "mean_difference": -0.0833, "mean_absolute_difference_as_percent_of_the_mean_size": 11.6, "mean_absolute_difference_in_changes_between_members_as_percent_of_their_mean_size": 10.7}}}]}